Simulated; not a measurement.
{"material": "amorphous SiO₂/largely crystalline HfO₂ with an oxide layer of 75% Sn and 25% Al", "family": "dipole layers between amorphous silica and largely crystalline hafnia", "design": {"dopant": "Sn", "codopant": "Al", "share": 25}, "added_cations_1e14_per_cm2": {"Al": 1.81, "Sn": 5.44}, "method": "Learned potentials made this structure. NEP89 quenched the two films, and PET-MAD relaxed them, and then, with every mass set to 25 u, melted the middle of the stack at 5000 K, held it at 3200 K for 4.5 ps, cooled it to 1400 K in 9 ps and then to 100 K, and relaxed it. r²SCAN at 500 eV (PAW, Γ point, dipole correction) then relaxed it for up to 12 steps, towards 0.12 eV/Å. Atoms tagged 0 stayed where the potentials put them, and those tagged 2 moved as one body. The undoped stacks' and crystalline oxides' values were calculated beforehand in the DFT code, with the same PAW files. A threshold shift is the vacuum step of a blank, which is the same stack with a layer of HfO₂, less this stack's.", "check_against_measurements": "This method missed its check: for six elements, differences between mean shifts were 0.32 V off, where 0.25 was allowed and predicting no change gives 0.44. That supports a large change's direction, and not its size. The other quantities are unchecked. Measured with Al alone, in other stacks: +40 mV for each 10¹⁴/cm² (Suarez-Segovia et al., IEEE Electron Device Letters), and +0.12 V for 0.56 nm of its oxide (Zheng et al., IEEE Transactions on Electron Devices, 2022). No measured shift was compared for Sn.", "limits": "There is no silicon channel, gate metal or fixed charge, and the layer was put at the interface by hand. The potentials have no explicit long-range electrostatics. PET-MAD's energies favour large dipoles more than r²SCAN's do, so it probably exaggerates differences between layers. The slab's free faces can set its gap. The melt's height is fixed by an assumed volume for each oxide, which the added thickness mostly repeats.", "note": "This is one small glass. Its step scatters from glass to glass by 0.6 to 1.2 V, depending on the layer, so only the mean of many is a prediction. A state's shares are as the DFT code divides it among the atoms, and another division would give other shares.", "zero_of_the_shifts": "The blank only adds HfO₂ to HfO₂, which should shift nothing, yet its vacuum step lies 0.26 ± 0.05 V from that of the stack with no layer, for an unknown cause. So the zero of these shifts is unsure by about that much, and those from the blank were mostly more negative than the measured ones.", "threshold_shift_of_all_cells_V": {"mean": 0.015, "standard_error": 0.067, "cells": 117, "mean_from_the_stack_with_no_layer": 0.282}, "r2SCAN": {"vacuum_step_hafnia_less_silica_eV": -1.831, "slab_gap_eV": 2.957, "highest_filled_state_shares": {"Si": 0.02, "O": 0.96, "Hf": 0.01, "Sn": 0.01, "Al": 0.0}, "lowest_empty_state_shares": {"Si": 0.02, "O": 0.57, "Hf": 0.06, "Sn": 0.32, "Al": 0.02}, "threshold_shift_V": 0.59, "largest_force_left_eV_per_angstrom": 0.189, "dopants": {"Al": {"effective_coordination_number": 3.89, "oxygen_bond_angstrom": 1.776, "share_of_its_oxygens_on_Si": 0.12, "share_of_its_oxygens_on_Hf": 0.5}, "Sn": {"effective_coordination_number": 4.7, "oxygen_bond_angstrom": 2.019, "share_of_its_oxygens_on_Si": 0.46, "share_of_its_oxygens_on_Hf": 0.42}}, "Si_O_Si_bridges": 40, "oxygens_on_one_Si": 16, "O_O_bonds": 0}, "structure_from_the_learned_potentials": {"cell_angstrom": [10.5, 10.5, 29.0], "elements": "Si Si O O O O Si Si O Si Si Si O O Si O O O O O Si Si Si O Si Si O O Si Si O Si O O O O O Si Si O O O O O O O O O O O Si O Si O O O Si O O O Si O O O O O O O O Si Si O O O O O Hf Hf Hf O O O Hf O O O O O Hf O Hf O Hf O O O O Hf O O Hf O Hf Hf Hf O O Hf Hf O Hf O O O O O Hf O O O O O Hf Hf Hf O Hf O Hf O O O O O O Hf O O O O O Hf O Hf Sn O O O O O O O Sn Al Sn O O Sn O O Al O Sn O O Sn O", "tags": "11101110100010000010101010011111000100001110011001001010010111100110010111211111121212222121212112221222111211222212111221212112221111222222112111111111111111111111111", "positions_angstrom": [[1.392, 0.322, 12.015], [8.136, 1.031, 9.176], [1.935, 5.739, 9.506], [2.651, 1.291, 7.181], [10.476, 10.023, 12.326], [7.878, 9.401, 12.203], [4.677, 6.752, 11.324], [8.625, 1.405, 6.072], [8.947, 6.991, 11.926], [2.862, 2.906, 7.112], [1.826, 6.92, 8.464], [10.411, 3.842, 6.022], [3.928, 6.509, 12.733], [6.499, 3.457, 7.345], [7.624, 4.631, 7.389], [4.256, 3.054, 6.19], [7.015, 5.874, 6.565], [8.949, 10.359, 5.649], [6.212, 7.094, 11.842], [7.37, 8.236, 5.523], [8.98, 0.114, 11.95], [3.783, 0.12, 7.219], [3.014, 4.602, 9.868], [3.461, 9.398, 6.188], [7.637, 7.879, 11.602], [7.291, 8.768, 8.73], [8.755, 1.414, 7.715], [6.704, 1.969, 16.269], [0.014, 4.225, 16.592], [8.392, 3.861, 10.077], [8.578, 1.43, 12.842], [2.839, 7.329, 13.601], [2.096, 7.242, 5.318], [6.136, 8.044, 7.84], [7.091, 1.838, 5.586], [3.279, 8.878, 13.685], [9.135, 4.276, 6.935], [0.604, 6.722, 5.806], [6.324, 7.329, 6.376], [3.176, 3.6, 8.57], [0.948, 1.594, 11.125], [2.718, 6.755, 15.102], [7.622, 2.445, 9.759], [7.843, 4.937, 8.953], [9.776, 2.42, 5.44], [7.653, 7.957, 10.01], [1.715, 8.335, 9.257], [1.421, 3.504, 6.605], [3.222, 7.095, 7.641], [10.044, 3.608, 10.084], [3.409, 7.758, 6.163], [8.639, 8.682, 7.77], [5.958, 0.495, 16.368], [4.869, 7.239, 5.654], [2.008, 0.83, 13.445], [10.0, 7.893, 5.541], [8.78, 8.806, 6.122], [2.453, 10.013, 11.092], [7.026, 10.352, 8.977], [7.969, 4.282, 11.57], [0.706, 3.186, 11.191], [4.618, 0.441, 15.533], [2.207, 3.792, 11.007], [5.224, 0.85, 6.994], [3.758, 9.966, 8.68], [0.172, 3.601, 12.661], [4.368, 5.377, 10.424], [0.204, 5.249, 5.185], [0.657, 6.54, 7.423], [3.023, 9.112, 9.877], [5.748, 2.313, 6.473], [9.08, 0.418, 10.346], [0.344, 3.39, 18.001], [5.98, 2.253, 20.069], [7.69, 2.306, 23.81], [9.618, 10.287, 15.351], [7.122, 5.846, 18.318], [4.476, 3.996, 19.624], [4.272, 7.266, 19.666], [8.256, 7.719, 17.612], [9.655, 3.053, 15.774], [2.44, 5.811, 23.803], [9.943, 7.535, 19.639], [10.132, 2.309, 23.752], [5.827, 0.485, 18.055], [7.692, 5.805, 23.805], [2.433, 9.31, 23.807], [10.086, 7.562, 21.796], [8.836, 7.558, 23.382], [8.565, 0.806, 17.959], [6.25, 9.306, 22.282], [0.72, 2.284, 20.184], [8.837, 0.555, 23.384], [3.364, 5.551, 19.891], [7.363, 4.053, 21.993], [1.994, 9.276, 16.359], [5.807, 3.96, 17.958], [3.584, 0.557, 23.382], [4.836, 0.556, 21.798], [7.365, 0.554, 21.996], [2.021, 2.134, 18.605], [4.836, 7.555, 21.796], [3.584, 7.559, 23.379], [3.586, 4.058, 23.384], [9.771, 0.564, 19.754], [6.071, 9.555, 20.174], [8.592, 6.013, 19.704], [1.0, 5.811, 22.276], [7.081, 9.227, 18.479], [5.929, 5.632, 20.009], [6.25, 5.805, 22.281], [7.364, 7.557, 21.994], [4.836, 4.056, 21.799], [10.087, 0.557, 21.797], [0.746, 9.35, 20.15], [10.133, 5.81, 23.75], [1.426, 6.884, 16.57], [8.697, 2.322, 20.01], [3.51, 9.165, 19.902], [2.114, 7.561, 21.988], [2.115, 0.56, 21.991], [2.855, 7.415, 18.079], [6.249, 2.303, 22.282], [7.292, 2.356, 18.534], [0.997, 9.31, 22.277], [8.695, 9.278, 19.726], [4.548, 0.476, 19.763], [10.128, 9.31, 23.752], [1.001, 2.309, 22.279], [2.439, 2.31, 23.808], [0.001, 7.662, 15.223], [0.37, 8.073, 17.953], [0.56, 5.806, 20.111], [6.784, 5.58, 16.227], [4.875, 9.306, 23.75], [8.837, 4.054, 23.38], [4.881, 2.306, 23.756], [4.882, 5.81, 23.756], [7.685, 9.306, 23.815], [2.115, 4.059, 21.993], [1.454, 4.611, 15.905], [9.816, 4.186, 19.694], [10.087, 4.055, 21.794], [2.02, 9.285, 18.434], [10.139, 6.844, 13.422], [9.294, 5.193, 14.216], [5.843, 7.584, 18.382], [8.283, 4.061, 18.23], [1.79, 1.808, 16.183], [7.946, 7.447, 14.445], [4.099, 8.036, 10.491], [6.95, 9.69, 16.314], [5.867, 3.78, 15.832], [7.673, 5.736, 14.712], [10.23, 1.233, 16.456], [3.44, 2.266, 20.062], [10.122, 5.698, 17.075], [8.757, 8.584, 15.833], [1.434, 7.089, 12.772], [0.59, 0.544, 18.17], [2.716, 3.389, 16.078], [3.157, 0.502, 18.257], [2.813, 10.33, 14.932], [4.118, 3.524, 15.113], [7.057, 4.087, 14.192], [8.759, 3.408, 13.152], [3.186, 3.554, 17.809]]}, "structure_after_r2SCAN": {"cell_angstrom": [10.5, 10.5, 29.0], "elements": "Si Si O O O O Si Si O Si Si Si O O Si O O O O O Si Si Si O Si Si O O Si Si O Si O O O O O Si Si O O O O O O O O O O O Si O Si O O O Si O O O Si O O O O O O O O Si Si O O O O O Hf Hf Hf O O O Hf O O O O O Hf O Hf O Hf O O O O Hf O O Hf O Hf Hf Hf O O Hf Hf O Hf O O O O O Hf O O O O O Hf Hf Hf O Hf O Hf O O O O O O Hf O O O O O Hf O Hf Sn O O O O O O O Sn Al Sn O O Sn O O Al O Sn O O Sn O", "tags": "11101110100010000010101010011111000100001110011001001010010111100110010111211111121212222121212112221222111211222212111221212112221111222222112111111111111111111111111", "positions_angstrom": [[1.31, 0.305, 11.962], [8.14, 1.006, 9.163], [1.888, 5.73, 9.5], [2.651, 1.291, 7.181], [10.475, 9.89, 12.229], [7.885, 9.193, 12.194], [4.582, 6.71, 11.305], [8.625, 1.405, 6.072], [8.826, 6.721, 11.901], [2.862, 2.906, 7.112], [1.826, 6.92, 8.464], [10.411, 3.842, 6.022], [3.882, 6.399, 12.732], [6.499, 3.457, 7.345], [7.624, 4.631, 7.389], [4.256, 3.054, 6.19], [7.015, 5.874, 6.565], [8.949, 10.359, 5.649], [6.129, 6.99, 11.739], [7.37, 8.236, 5.523], [8.959, -0.104, 11.893], [3.783, 0.12, 7.219], [2.951, 4.582, 9.858], [3.461, 9.398, 6.188], [7.598, 7.691, 11.57], [7.291, 8.768, 8.73], [8.755, 1.414, 7.715], [6.182, 1.472, 15.992], [-0.569, 3.748, 16.278], [8.32, 3.833, 10.07], [8.519, 1.159, 12.848], [2.529, 6.912, 13.46], [2.096, 7.242, 5.318], [6.136, 8.044, 7.84], [7.091, 1.838, 5.586], [2.597, 8.517, 13.496], [9.135, 4.276, 6.935], [0.604, 6.722, 5.806], [6.324, 7.329, 6.376], [3.176, 3.6, 8.57], [0.732, 1.672, 11.315], [2.358, 6.262, 14.933], [7.599, 2.405, 9.742], [7.843, 4.937, 8.953], [9.776, 2.42, 5.44], [7.657, 7.916, 9.988], [1.684, 8.341, 9.238], [1.421, 3.504, 6.605], [3.222, 7.095, 7.641], [9.975, 3.639, 10.062], [3.409, 7.758, 6.163], [8.639, 8.682, 7.77], [5.503, -0.03, 16.12], [4.869, 7.239, 5.654], [1.94, 0.711, 13.4], [10.0, 7.893, 5.541], [8.78, 8.806, 6.122], [2.394, 10.158, 10.957], [7.026, 10.352, 8.977], [7.863, 4.128, 11.588], [0.594, 3.259, 11.198], [4.147, -0.126, 15.336], [2.112, 3.775, 10.993], [5.224, 0.85, 6.994], [3.758, 9.966, 8.68], [-0.091, 3.826, 12.611], [4.297, 5.347, 10.398], [0.204, 5.249, 5.185], [0.657, 6.54, 7.423], [2.98, 9.132, 9.854], [5.748, 2.313, 6.473], [9.063, 0.344, 10.326], [-0.32, 2.784, 17.626], [5.304, 1.703, 19.791], [6.986, 1.736, 23.511], [9.218, 9.697, 15.157], [6.46, 5.276, 18.053], [3.804, 3.457, 19.338], [3.621, 6.74, 19.408], [7.674, 7.094, 17.404], [9.127, 2.568, 15.362], [1.736, 5.24, 23.504], [9.266, 6.98, 19.261], [9.427, 1.738, 23.454], [5.31, -0.032, 17.804], [6.988, 5.234, 23.506], [1.729, 8.739, 23.508], [9.381, 6.991, 21.497], [8.132, 6.987, 23.084], [8.077, 0.478, 17.6], [5.545, 8.735, 21.983], [0.049, 1.745, 19.866], [8.133, -0.016, 23.086], [2.714, 5.022, 19.643], [6.658, 3.482, 21.694], [1.491, 8.719, 16.135], [5.179, 3.401, 17.68], [2.879, -0.014, 23.084], [4.131, -0.015, 21.499], [6.661, -0.017, 21.698], [1.398, 1.593, 18.309], [4.132, 6.984, 21.497], [2.879, 6.988, 23.081], [2.882, 3.487, 23.085], [9.128, 0.047, 19.449], [5.377, 8.933, 19.867], [7.925, 5.444, 19.45], [0.296, 5.24, 21.978], [6.405, 8.59, 18.167], [5.262, 5.073, 19.738], [5.546, 5.234, 21.982], [6.66, 6.987, 21.696], [4.131, 3.486, 21.501], [9.383, -0.014, 21.498], [0.05, 8.753, 19.854], [9.428, 5.239, 23.451], [0.94, 6.381, 16.302], [8.012, 1.782, 19.756], [2.84, 8.648, 19.648], [1.409, 6.991, 21.689], [1.411, -0.01, 21.692], [2.187, 6.878, 17.88], [5.545, 1.732, 21.984], [6.654, 1.847, 18.264], [0.293, 8.74, 21.978], [8.03, 8.787, 19.354], [3.93, -0.059, 19.466], [9.424, 8.74, 23.453], [0.296, 1.739, 21.98], [1.734, 1.739, 23.509], [-0.405, 7.027, 14.86], [-0.295, 7.61, 17.565], [-0.105, 5.259, 19.796], [6.142, 5.071, 15.976], [4.17, 8.735, 23.451], [8.133, 3.484, 23.081], [4.176, 1.735, 23.457], [4.178, 5.239, 23.457], [6.981, 8.736, 23.516], [1.41, 3.489, 21.694], [0.87, 4.101, 15.563], [9.173, 3.653, 19.378], [9.382, 3.485, 21.495], [1.378, 8.777, 18.188], [10.046, 5.907, 13.137], [8.744, 4.801, 14.249], [5.165, 6.991, 18.062], [7.671, 3.532, 17.907], [1.197, 1.287, 15.968], [7.255, 7.059, 14.344], [3.985, 8.032, 10.545], [6.514, 9.19, 16.114], [5.323, 3.264, 15.526], [7.052, 5.357, 14.482], [9.601, 0.76, 16.223], [2.772, 1.722, 19.782], [9.64, 5.179, 16.929], [8.406, 7.963, 15.618], [1.293, 6.417, 12.515], [0.007, -0.019, 17.908], [2.13, 2.873, 15.789], [2.57, -0.028, 17.959], [2.292, 9.916, 14.824], [3.561, 2.989, 14.87], [6.536, 3.654, 13.937], [8.432, 3.075, 13.177], [2.529, 3.062, 17.537]]}, "run_times": ["melt and quench of 2 cells with the learned potential PET-MAD, 64 runs (167 atoms): 3,048 to 6,376 s each on 4 vCPUs (AMD EPYC, Intel Xeon).", "r²SCAN relaxation, 128 runs (167 atoms): 121 to 1,069 s each on 16 vCPUs (AMD EPYC, Intel Xeon).", "HSE06 single point, 2 runs (167 atoms): 649 to 962 s each on 16 vCPUs (Intel Xeon)."]}